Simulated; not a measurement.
{"formula": "C14H21NO4", "space_group": "P-1", "property": "band gap under pressure", "method": {"name": "r²SCAN+rVV10, from cells of slightly less and more volume with the shape and atoms relaxed, at 0 K", "program": "dft", "known_error": "In our tests of r²SCAN on nine mostly stiff crystals without moments, the gap's dE/d ln V was on average 1.0 eV from the measured one and its dE/dP 7 meV per GPa, though a soft crystal's error per GPa can be many times that."}, "notes": ["Its molecules, chains or layers are only weakly bound to one another, so the modulus, and any slope per GPa, is rough.", "The remaining notes are on the crystal's structure and ground state.", "In a crystal of molecules, the gap in r²SCAN+rVV10 was typically 35 to 45% narrower than by G₀W₀ in our tests."], "caution": "Some of these results are doubtful; see the notes after them.", "structure": {"cell": {"a": 8.382, "b": 9.29, "c": 9.518, "alpha": 74.2, "beta": 69.21, "gamma": 83.54}, "sites": [["C", "2i", 0.018, 0.4174, 0.3338], ["C", "2i", 0.0162, 0.9409, 0.3182], ["C", "2i", 0.0775, 0.6702, 0.234], ["C", "2i", 0.0565, 0.2367, 0.792], ["C", "2i", 0.0892, 0.0972, 0.7524], ["C", "2i", 0.0953, 0.2994, 1.0026], ["C", "2i", 0.1523, 0.85, 0.3413], ["C", "2i", 0.1859, 0.7151, 0.2973], ["C", "2i", 0.2276, 0.0078, 0.7887], ["C", "2i", 0.4118, 0.6408, 0.8455], ["C", "2i", 0.4334, 0.6661, 0.3685], ["C", "2i", 0.4042, 0.1645, 0.3753], ["C", "2i", 0.4498, 0.8071, 0.7803], ["C", "2i", 0.4922, 0.8669, 0.8964], ["H", "2i", -0.0265, 0.3601, 0.0232], ["H", "2i", 0.011, 0.9562, 0.645], ["H", "2i", 0.0293, 0.3156, 0.2951], ["H", "2i", 0.0779, 0.4011, 0.4221], ["H", "2i", 0.0785, 0.1882, 0.0828], ["H", "2i", 0.1173, 0.5542, 0.6186], ["H", "2i", 0.1866, 0.3626, 0.0184], ["H", "2i", 0.2278, 0.8819, 0.3992], ["H", "2i", 0.2856, 0.0453, 0.8565], ["H", "2i", 0.3219, 0.618, 0.9642], ["H", "2i", 0.2862, 0.2123, 0.3568], ["H", "2i", 0.372, 0.6823, 0.4855], ["H", "2i", 0.3585, 0.6016, 0.7737], ["H", "2i", 0.386, 0.0449, 0.4294], ["H", "2i", 0.3837, 0.859, 1.0039], ["H", "2i", 0.4039, 0.2021, 0.075], ["H", "2i", 0.4285, 0.2169, 0.4551], ["H", "2i", 0.4928, 0.7703, 0.2899], ["H", "2i", 0.4636, 0.0181, 0.1506], ["H", "2i", 0.5303, 0.5787, 0.8456], ["H", "2i", 0.5314, 0.5787, 0.366], ["O", "2i", 0.1015, 0.5334, 0.2005], ["O", "2i", 0.1662, 0.2856, 0.8454], ["O", "2i", 0.2411, 0.8288, 0.6606], ["O", "2i", 0.3141, 0.6184, 0.315], ["N", "2i", 0.2935, 0.8857, 0.7448]], "relaxed_in": "r²SCAN+rVV10", "starting_structure": "a measured one from the Crystallography Open Database"}, "values": {"gap_slope_with_pressure_meV_per_GPa": -43.0, "gap_slope_with_log_volume_eV": 0.49, "least_direct_gap_slope_with_log_volume_eV": 0.44, "hydrostatic_bulk_modulus_GPa": 11.4}, "ground_state": {"method": "r²SCAN+rVV10", "program": "dft", "energy_above_hull_meV_per_atom": 236, "band_gap_eV": 2.84, "magnetic_order": "none"}, "notes_on_the_results": {"notes": ["With 2% less and more volume (steps of 0.02 in ln V), and the shape and atoms relaxed, the pressure changes by +0.25 and −0.21 GPa, which is a bulk modulus of 11.4 GPa. Each 1% of volume changes a by 0.49%, b by 0.20% and c by 0.30%, and the angles too.", "The r²SCAN+rVV10 gap changes by −10 meV when squeezed and by +10 meV when stretched, so dE/d ln V is 0.49 eV and dE/dP is −43.0 meV per GPa.", "The least direct gap changes by −9 meV when squeezed and by +9 meV when stretched, so its dE/d ln V is 0.44 eV and its dE/dP is −38.8 meV per GPa.", "A slope of under 1 eV in the volume is within the method's error, so even its sign is unsure.", "The remaining notes are on the crystal's structure and ground state.", "Its volume ends 9% smaller than in the measured structure from which it began. The calculation leaves out thermal and zero-point expansion."]}, "run_times": {"this_property": ["r²SCAN+rVV10 relaxation in a fixed cell, 11 runs (80 atoms, 64 k-points): from 42 s (1 step) to 3.1 min (10 steps) on 16 vCPUs (Intel Xeon), summing to 22 min.", "r²SCAN+rVV10 single point with band energies, 3 runs (80 atoms, 18 k-points, bands at 65 k-points): 29 to 45 s each on 16 vCPUs (Intel Xeon), summing to 1.9 min.", "Together these used 6.3 vCPU-hours."]}}